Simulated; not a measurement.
{"formula": "Rb2CdZn2S4", "space_group": "C2/m", "property": "effective masses", "method": {"name": "r²SCAN+rVV10 without spin–orbit coupling or phonons, as the bare bands' conductivity masses, averaged over each edge's carriers at 300 K", "program": "The DFT code and BoltzTraP2 26.3.1", "known_error": "In our tests against HSE06 with spin–orbit coupling, r²SCAN's mean masses were 8% off for the electrons of 12 semiconductors and 13% off for the holes of nine, which were mostly too light."}, "notes": ["A carrier's mass is the harmonic mean over directions.", "The distance to the next band is the least at one k-point, among the states within 0.1 eV of the edge.", "The remaining notes are on the crystal's structure and ground state.", "The gap in r²SCAN+rVV10 is typically 20 to 30% too narrow, by our tests."], "values": {"electron_mass_mₑ": 0.27, "electron_masses_by_direction_mₑ": {"along b": 0.25, "at 12° from [10−1]": 0.27, "at 28° from [101]": 0.29}, "electron_density_of_states_mass_mₑ": 0.26, "effective_density_of_conduction_states_at_300_K_per_cm3": 3.4e+18, "conduction_bottom_at": "Γ", "distance_to_the_next_conduction_band_eV": 0.81, "hole_mass_mₑ": 1.0, "hole_masses_by_direction_mₑ": {"along b": 0.36, "at 9° from the normal to the ab plane": 14, "at 9° from a": 32}, "hole_density_of_states_mass_mₑ": 4.2, "effective_density_of_valence_states_at_300_K_per_cm3": 2.2e+20, "valence_top_at": "Γ", "distance_to_the_next_valence_band_eV": 0.53}, "structure": {"cell": {"a": 15.517, "b": 3.875, "c": 7.532, "beta": 108.5}, "sites": [["Rb", "4i", 0.1251, 0, 0.5331], ["Cd", "2a", 0, 0, 0], ["Zn", "4i", 0.3276, 0, 0.0156], ["S", "4i", 0.2119, 0, 0.1743], ["S", "4i", 0.4734, 0, 0.2176]], "relaxed_in": "r²SCAN+rVV10", "starting_structure": "a calculated one from the Alexandria database"}, "ground_state": {"method": "r²SCAN+rVV10", "program": "dft", "energy_above_hull_meV_per_atom": 15, "magnetic_order": "none"}, "run_times": {"this_property": ["r²SCAN+rVV10 single point with band energies, 5 runs (9 atoms, 48 k-points): from 9 s (bands at 86 k-points) to 21 s (bands at 320 k-points) on 16 vCPUs (Intel Xeon), summing to 73 s.", "BoltzTraP2, band interpolation and Boltzmann transport (9 atoms, 2 bands, 594 irreducible k-points): 5 s on 4 vCPUs (AMD EPYC).", "Together these used 20 vCPU-minutes."]}}